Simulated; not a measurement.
{"formula": "Zr4Cr", "space_group": "I4/m", "property": "electric field gradients and quadrupole couplings", "method": {"name": "r²SCAN", "program": "dft", "known_error": "In our tests on 74 crystals, none a known magnet or with a U, 83 quadrupole couplings lay typically 10% from the measured ones, but small ones can be far off, and in four salts with nearly degenerate d orbitals Fe's Mössbauer splittings were mostly 1.6 to 3 times too large."}, "notes": ["The gradients are for atoms at rest. Vzz is the tensor's principal value of largest size. A coupling is the size of eQVzz/h, for the isotope's tabulated quadrupole moment Q (Stone, IAEA, INDC(NDS)-0833, 2021).", "The remaining notes are on the crystal's structure and ground state.", "r²SCAN puts the magnetic metals Cr, Fe and Co too low in energy beside many of their compounds, so one that has been made can seem unstable, most of all where that element is among its competing phases.", "r²SCAN can give a metal moments that are too large, or that the real one lacks, and can choose the wrong order."], "caution": "Some of these results are doubtful; see the notes after them.", "structure": {"cell": {"a": 8.009, "c": 3.386}, "sites": [["Zr", "8h", 0.2118, 0.4091, 0], ["Cr", "2a", 0, 0, 0]], "relaxed_in": "r²SCAN", "starting_structure": "a calculated one from the Alexandria database"}, "values": {"sites": {"Zr": {"Vzz_1e21_V_per_m2": 1.86, "asymmetry": 0.39, "isotope": "91Zr", "quadrupole_coupling_size_MHz": 7.91, "highest_NQR_line_MHz": 2.31}, "Cr": {"Vzz_1e21_V_per_m2": -0.42, "asymmetry": 0.86, "Vzz_axis": "at 84° to its shortest bond (to Zr)", "isotope": "53Cr", "quadrupole_coupling_size_MHz": 1.54, "highest_NQR_line_MHz": 0.859}}}, "ground_state": {"method": "r²SCAN", "program": "dft", "energy_above_hull_meV_per_atom": 116, "magnetic_order": "antiferromagnetic"}, "notes_on_the_results": {"notes": ["By Löwdin's projections, Cr's d orbitals hold 4.90 electrons, and dxy + dx²−y² − (dxz + dyz)/2 − dz² is −0.01, with z along the axis of Vzz. These counts move charge from anions to cations, so they compare only between sites with like neighbours, and to about 0.03 electron. A positive imbalance makes Vzz more positive, but uneven p orbitals, which aren't counted, often outweigh it.", "At Zr, a coarser mesh of k-points may change the gradient by up to a quarter, or by 0.04 × 10²¹ V/m² where it is small.", "The gradients are those of the magnetic state, whose order, uneven filling of the orbitals or slight distortion can give a site a gradient or an asymmetry that the structure's symmetry forbids. Where it makes a site's atoms differ, the largest is given. Vzz runs from −1.11 to +1.86 at Zr. An NQR line leaves out the hyperfine field of that order, which would split it.", "Where the asymmetry is near 1, Vzz's sign and axis say little.", "The remaining notes are on the crystal's structure and ground state.", "In its magnetic order, a distortion strains the crystal by up to 1.5% and shifts atoms by up to 0.03 Å, which is averaged out in the structure that is given."]}, "run_times": {"this_property": ["r²SCAN single point with electric field gradients, 2 runs (10 atoms, spin-polarised): 2.0 min (968 k-points) and 4.7 min (1,848 k-points) on 16 vCPUs (Intel Xeon).", "r²SCAN single point (10 atoms, 486 k-points, spin-polarised): 2.0 min on 16 vCPUs (Intel Xeon).", "Together these used 2.3 vCPU-hours."]}}